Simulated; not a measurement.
{"title": "Selective deposition: binding and first reactions of MoOCl₄ [tetrachlorooxomolybdenum] on α-cristobalite SiO₂(101) with 4.9 OCH₃ per nm²", "notation": "A star marks what is bound to the surface.", "series": [{"series": "Selective deposition: MoOCl₄ [tetrachlorooxomolybdenum] on each surface", "what_changes": "the surface"}, {"series": "Selective deposition: each precursor on α-cristobalite SiO₂(101) with 4.9 OCH₃ per nm²", "what_changes": "the precursor"}], "method": {"slab": "The slab was cut from the bulk crystal, with two sheets of tetrahedra. Its lowest layers are held at the bulk's places, and their cut bonds are capped with H. Its top was annealed with the learned potential PET-MAD-S 1.6, and r²SCAN+rVV10 then chose among several forms. For this record DFT relaxed all but the 40 held atoms of the slab's 136 (Si₃₂C₈H₃₂O₆₄), in a periodic cell of 12.86 by 12.86 Å at 99° (1.63 nm²) that is 30 Å high.", "dft": "Plane-wave PAW DFT in our DFT code, with a cutoff of 540 eV (around which the plane waves fade out), the Γ point alone, Gaussian smearing of 0.01 eV and a dipole correction. Each gas is one molecule in a box, at the same cutoff. Structures were converged on r²SCAN+rVV10's own forces, to 0.03 eV/Å unless a doubt says otherwise, by our optimiser, in which a learned potential only chooses the next point. Each energy is then a single point with a search for lower electronic states, magnetic ones included. The values in HSE06-D3(BJ), optB88-vdW, rev-vdW-DF2 and ωB97M-V are such single points on r²SCAN+rVV10's structures, and not those methods' own minima or saddles. VASP 6.6.1 repeated r²SCAN+rVV10's single points, with its own PAW datasets and a cutoff of 600 eV.", "search_for_poses": "Poses of the whole molecule were proposed by the learned potential PET-MAD-S 1.6.0 and another learned potential, from 208 starts and by brief heating. DFT relaxed 7 of the lowest. The bound state is the lowest that stayed whole, of those and of the reactions' own starts, and a lower one may exist.", "search_for_reactions": "The sorts of reaction were chosen by rule, from the molecule's groups and the face's sites. Each was searched with the potential PET-MAD (PET-MAD-S 1.6, learned from r²SCAN without spin), with D3(BJ) added, from many docked starts at a few sites of each kind and from the lowest poses, by climbing from half-made bonds and by driving them. A second search with a learned potential proposed further paths. DFT followed the likeliest paths of the likeliest sorts, going by their tops and by how firmly their products are held. A product is its own path's, and a lower one may lie at another site. A saddle has a negative curvature in DFT, and was followed down on both sides. No barrier was searched for between the gas, the bound state and a path's own start. A lower path, or another reaction altogether, may exist.", "warnings": "The optimiser's points go through the program's interface for dynamics, which can warn of a trajectory's energy whenever the search jumps to an unrelated structure. A real change of electronic state at a given structure shows against its single point, and is then listed as a doubt.", "states": "All of these are r²SCAN+rVV10's, unless a key names another method. An atom's number is its place in the cell, and a bonded neighbour is any atom within about 1.3 times the sum of the covalent radii, which at a saddle can be a mere contact. Energies count from the surface before the step, with any arriving gas far away. An imaginary wavenumber is from DFT's curvature along a direction that the optimiser's model gave, so its size is a lower limit. A slab's gap and edges are those of the whole thin slab at its k-points, surface states and underside included, so they aren't the material's own. Where a molecule has no bound empty level, its LUMO is a state of its box. The dipole is the whole cell's, and is positive where its positive end is on top. Lists of vibrations hold the other atoms still, and so can give a smaller imaginary one. Positions are those of the molecule and the atoms that hold it, with the vacuum along +z."}, "known_errors": ["This method's transition states missed our check against measurements: r²SCAN+rVV10 put 18 of 19, mostly of small molecules on silicon and metals, lower against the gas than experiments do, and was off by 0.38 eV on average (76% of their mean size, or 3.7 decades in a rate at 250 °C), and rev-vdW-DF2 by 0.30 eV (59%). A second check judged r²SCAN+rVV10's mean errors by pass marks that we fixed beforehand. Its measurements are mostly of small molecules, and its desorptions mostly of weakly bound ones, near 200 K. The 55 free-energy barriers to desorption from metals were 22% off, mostly too high, which passes, but is no better than guessing one value for all (rev-vdW-DF2 was 30% off, mostly too low, and misses). Without Au and Ag r²SCAN+rVV10's error is 32%, which would miss. The 31 on bare oxides and graphite were 18% off, which passes (rev-vdW-DF2 was 29% off, and misses). The 20 prefactors of desorption were 1.5 decades off, mostly too high, which only just passes, but is no better than guessing one value for all. The 16 free-energy barriers to a first reaction on metals were 26% off, mostly too low, which misses (rev-vdW-DF2 was 26% off, mostly too low, and misses). The 14 free-energy barriers to a layer's decomposition on metals were 51% off, mostly too high, which misses, and is no better than guessing one value for all (rev-vdW-DF2 was 50% off, and misses). The worst was four times too high, in a perfect layer that left its fragments no free site, and 3 more layers gave no value. The 10 chances that a precursor reacts at a collision were 4.2 decades off, too high in 8, which misses, and is no better than guessing one value for all (rev-vdW-DF2 was 4.0 decades off, too high in 8, and misses). About half of those references are our estimates from the dose that saturates a face, whereas the calculation is for its best site. The 12 chances that H₂ or CH₄ reacts at a collision with a metal were 1.6 decades off, too high in 12, which passes (rev-vdW-DF2 was 1.0 decades off, too high in 10, and passes). The 43 full layers' densities were 27% off, which misses. On metals the outcome was right for 42 of 43 molecules that react on heating, and 18 of 27 that leave whole, which misses. Another 5 of its slowest cases hadn't ended. No rate was checked for a precursor of Mo, Ru or Hf, on a native oxide, or for any precursor on a layer.", "In r²SCAN+rVV10, 39 bound states moved by 0.02 eV on average (1% of the binding), and by 0.2 eV at most. The tops of 34 fastest reactions moved by 0.11 eV (11% of the barrier): four were lower by 0.1 to 0.5 eV, and three were higher, the worst by 0.8 and 1.2 eV. Once a slower reaction's top fell by 0.5 eV, which made it the fastest. Both searches share their potentials and their rules for sites, so they can miss the same path.", "Outside the rates, energies are electronic ones, extrapolated to no smearing, with no zero-point, thermal or entropy terms and no spin–orbit coupling. They hold for this slab and coverage, and the slab's size wasn't varied for this case.", "The face is one ideal slab, without steps, defects or impurities other than any that its description names, and it carries one such molecule in each cell.", "These are calculated steps on ideal slabs, and no forecast of whether or where a film grows, even where the methods agree. A rule that we built on such steps called 22 of 50 published cases of selective deposition rightly (44%), where always saying “no selectivity” gets 25."], "doubts": ["Some of these results are doubtful; see the notes after them."], "binding": {"value": {"quantity": "adsorption energy, which is negative where it binds. With its sign turned it's the barrier to desorption, if none lies in the way of adsorption", "eV": {"r²SCAN+rVV10": -0.73, "HSE06-D3(BJ)": -0.75, "optB88-vdW": -0.78, "rev-vdW-DF2": -0.5, "ωB97M-V": -0.81, "r²SCAN+rVV10 in VASP": -0.74}, "agreement": "The slab's 5 methods with dispersion agree on the sign, and span 0.31 eV, or 42% of r²SCAN+rVV10's value."}, "relaxed_poses_above_the_lowest_in_r²SCAN+rVV10_eV": "0.00, 0.01, 0.12 (it reacted), 0.21, 0.25, 0.25, 0.34. These are the relaxations' own energies, before any search for a lower magnetic state.", "held_by": "no bond or hydrogen bond, going by distances", "shortest_distances_Å": {"its Mo to the face's O": 2.58}, "states": {"the surface alone": {"bonded_neighbours_Å": {"O117": "C121 1.43, Si81 1.62", "H129": "C121 1.09"}, "bader_charges_e": {"O117": -1.42, "H129": 0.01}, "gap_eV": {"r²SCAN+rVV10": 6.26, "HSE06-D3(BJ)": 7.03}, "band_edges_from_the_vacuum_eV": {"r²SCAN+rVV10": {"highest_filled": -6.72, "lowest_empty": -0.47}, "HSE06-D3(BJ)": {"highest_filled": -7.58, "lowest_empty": -0.55}}, "dipole_e_Å": 0.75}, "the free molecule": {"bonded_neighbours_Å": {"Cl142": "Mo137 2.29"}, "bader_charges_e": {"Mo137": 2.39, "Cl142": -0.44}, "homo_lumo_gap_eV": {"r²SCAN+rVV10": 1.66, "HSE06-D3(BJ)": 2.49}}, "the bound molecule": {"bonded_neighbours_Å": {"O117": "C121 1.45, Si81 1.65", "H129": "C121 1.08", "Cl142": "Mo137 2.32"}, "bader_charges_e": {"O117": -1.41, "H129": 0.05, "Mo137": 2.44, "Cl142": -0.47, "sum over the atoms from the gas": -0.03}, "gap_eV": {"r²SCAN+rVV10": 1.41, "HSE06-D3(BJ)": 2.49}, "dipole_e_Å": 0.24}}, "vibrations": {"method": "r²SCAN+rVV10, harmonic, with imaginary wavenumbers written as negative", "moving_atoms": "Cl4MoO", "zero_point_energy_less_the_reactants_eV": 0.02, "wavenumbers_per_cm": [1040, 389, 384, 373, 302, 273, 266, 209, 177, 157, 155, 119, 102, 80, 63, 48, 44, 25]}, "positions_Å": "Si81 5.25 12.24 12.82; O117 5.17 11.68 14.38; C121 4.12 10.71 14.62; H129 4.50 9.97 15.31; Mo137 6.48 12.43 16.47; O138 7.30 12.95 17.80; Cl139 6.05 14.48 15.52; Cl140 4.32 12.45 17.32; Cl141 8.23 12.08 15.04; Cl142 6.51 10.15 16.89"}, "reactions": [{"sort": "a swap of its Cl for the face's OMe", "equation": "OMe* + MoOCl₄ → Cl* + MoOCl₃(OMe)", "reacting_bonds": {"where_the_path's_search_began": "in place of an O atom bonded to one C and one Si", "bonds_to_form": ["Mo137–O117", "Cl141–Si81"], "bonds_to_break": ["O117–Si81"], "bonds_free_to_break_or_stay": ["Mo137–Cl141"]}, "outcome": "One saddle was found on the path.", "values": [{"quantity": "barrier, from the bound molecule to the highest saddle", "eV": {"r²SCAN+rVV10": 1.37, "HSE06-D3(BJ)": 1.4, "optB88-vdW": 1.33, "rev-vdW-DF2": 1.26, "ωB97M-V": 1.49, "r²SCAN+rVV10 in VASP": 1.38}, "agreement": "The slab's 5 methods with dispersion span 0.23 eV, or 17% of r²SCAN+rVV10's value."}, {"quantity": "energy of the highest saddle, from the reactants apart", "eV": {"r²SCAN+rVV10": 0.64, "HSE06-D3(BJ)": 0.65, "optB88-vdW": 0.56, "rev-vdW-DF2": 0.75, "ωB97M-V": 0.68, "r²SCAN+rVV10 in VASP": 0.64}, "agreement": "The slab's 5 methods with dispersion agree on the sign, and span 0.19 eV, or 30% of r²SCAN+rVV10's value."}, {"quantity": "reaction energy with all the products on the surface, from the reactants apart", "eV": {"r²SCAN+rVV10": -0.36, "HSE06-D3(BJ)": -0.42, "optB88-vdW": -0.42, "rev-vdW-DF2": -0.27, "ωB97M-V": -0.4, "r²SCAN+rVV10 in VASP": -0.37}, "agreement": "The slab's 5 methods with dispersion agree on the sign, and span 0.15 eV, or 42% of r²SCAN+rVV10's value."}, {"quantity": "reaction energy with the by-product in the gas, from the reactants apart", "eV": {"r²SCAN+rVV10": 0.06, "HSE06-D3(BJ)": 0.04, "optB88-vdW": 0.11, "rev-vdW-DF2": 0.05, "ωB97M-V": 0.07, "r²SCAN+rVV10 in VASP": 0.06}, "agreement": "The slab's 5 methods with dispersion agree on the sign, and span 0.07 eV, about a value near zero."}, {"quantity": "desorption energy of the by-product, which includes the surface's relaxation afterwards, with no barrier searched for", "eV": {"r²SCAN+rVV10": 0.42, "HSE06-D3(BJ)": 0.47, "optB88-vdW": 0.53, "rev-vdW-DF2": 0.31, "ωB97M-V": 0.48, "r²SCAN+rVV10 in VASP": 0.43}, "agreement": "The slab's 5 methods with dispersion agree on the sign, and span 0.22 eV, or 52% of r²SCAN+rVV10's value."}], "states": [{"state": "the path's start", "is": "a minimum", "energy_eV": -0.22, "lengths_Å": {"Mo137–O117": 2.6, "Cl141–Si81": 4.07, "O117–Si81": 1.66, "Mo137–Cl141": 2.27}, "bonded_neighbours_Å": {"Si81": "O78 1.61, O57 1.61, O85 1.61, O117 1.66", "O117": "C121 1.46, Si81 1.66", "Mo137": "O138 1.65, Cl139 2.27, Cl141 2.27, Cl142 2.33, Cl140 2.34", "Cl141": "Mo137 2.27"}, "bader_charges_e": {"Si81": 3.35, "O117": -1.39, "Mo137": 2.42, "Cl141": -0.41, "sum over the atoms from the gas": -0.04}, "gap_eV": {"r²SCAN+rVV10": 1.62, "HSE06-D3(BJ)": 2.55}, "dipole_e_Å": 0.15}, {"state": "the saddle", "is": "a saddle", "energy_eV": 0.64, "lengths_Å": {"Mo137–O117": 1.99, "Cl141–Si81": 2.15, "O117–Si81": 2.09, "Mo137–Cl141": 2.73}, "angles_deg": {"Si81–O117–Mo137": 124, "Cl141–Mo137–O117": 64, "O117–Si81–Cl141": 75, "Mo137–Cl141–Si81": 94}, "imaginary_wavenumber_per_cm": 60, "bonded_neighbours_Å": {"Si81": "O78 1.62, O85 1.62, O57 1.65, O117 2.09, Cl141 2.15", "O117": "C121 1.42, Mo137 1.99, Si81 2.09", "Mo137": "O138 1.66, O117 1.99, Cl140 2.28, Cl139 2.31, Cl142 2.32, Cl141 2.73", "Cl141": "Si81 2.15, Mo137 2.73"}, "bader_charges_e": {"Si81": 3.3, "O117": -1.16, "Mo137": 2.47, "Cl141": -0.69}, "gap_eV": {"r²SCAN+rVV10": 1.25, "HSE06-D3(BJ)": 2.31}, "dipole_e_Å": 0.41}, {"state": "the path's end", "is": "a minimum", "energy_eV": -0.36, "lengths_Å": {"Mo137–O117": 1.83, "Cl141–Si81": 2.03, "O117–Si81": 3.84, "Mo137–Cl141": 4.15}, "bonded_neighbours_Å": {"Si81": "O57 1.61, O78 1.61, O85 1.61, Cl141 2.03", "O117": "C121 1.41, Mo137 1.83", "Mo137": "O138 1.66, O117 1.83, Cl140 2.30, Cl139 2.30, Cl142 2.34", "Cl141": "Si81 2.03"}, "bader_charges_e": {"Si81": 3.3, "O117": -1.03, "Mo137": 2.49, "Cl141": -0.77}, "gap_eV": {"r²SCAN+rVV10": 2.11, "HSE06-D3(BJ)": 3.12}, "dipole_e_Å": -0.01}, {"state": "the surface after the step", "is": "a minimum", "lengths_Å": {"Cl141–Si81": 2.03}, "bonded_neighbours_Å": {"Si81": "O78 1.61, O85 1.61, O57 1.61, Cl141 2.03", "Cl141": "Si81 2.03"}, "bader_charges_e": {"Si81": 3.3, "Cl141": -0.79}, "gap_eV": {"r²SCAN+rVV10": 6.23, "HSE06-D3(BJ)": 7.03}, "band_edges_from_the_vacuum_eV": {"r²SCAN+rVV10": {"highest_filled": -6.78, "lowest_empty": -0.54}, "HSE06-D3(BJ)": {"highest_filled": -7.63, "lowest_empty": -0.6}}, "dipole_e_Å": 0.69}, {"state": "the leaving gas", "is": "a molecule of MoCH₃O₂Cl₃", "lengths_Å": {"Mo137–O117": 1.85}, "bonded_neighbours_Å": {"O117": "C121 1.40, Mo137 1.85", "Mo137": "O138 1.66, O117 1.85, Cl140 2.30, Cl139 2.31, Cl142 2.31"}, "bader_charges_e": {"O117": -1.01, "Mo137": 2.48}, "homo_lumo_gap_eV": {"r²SCAN+rVV10": 2.35, "HSE06-D3(BJ)": 3.24}}], "vibrations_at_its_top": {"method": "r²SCAN+rVV10, harmonic, with imaginary wavenumbers written as negative", "moving_atoms": "CH3Cl4MoO3Si", "zero_point_energy_less_the_reactants_eV": 0.01, "wavenumbers_per_cm": [3149, 3114, 3018, 1479, 1456, 1437, 1196, 1131, 1021, 1011, 999, 703, 617, 573, 548, 399, 376, 372, 350, 345, 333, 317, 304, 267, 251, 200, 191, 185, 154, 145, 122, 110, 96, 90, 81, 42, 33, 23, -43]}, "positions_Å": {"the saddle": "O57 5.42 11.24 11.67; O78 3.88 13.10 12.45; Si81 5.22 12.31 12.90; O85 6.57 13.21 12.86; O117 4.96 13.29 14.73; C121 4.64 14.68 14.77; H125 4.97 15.12 15.71; H129 5.13 15.18 13.94; H133 3.56 14.77 14.68; Mo137 5.35 12.45 16.49; O138 5.51 10.95 17.19; Cl139 7.58 12.74 15.96; Cl140 5.64 13.90 18.23; Cl141 5.08 10.75 14.37; Cl142 3.06 12.60 16.82", "the surface after the step": "O57 5.34 11.09 11.72; O78 3.85 13.12 12.38; Si81 5.16 12.28 12.79; O85 6.46 13.24 12.84; Cl141 4.91 11.53 14.66"}}, {"sort": "insertion of its Mo=O into the face's bond to OMe", "equation": "OMe* + MoOCl₄ → MoOCl₄(OMe)*, bound by one of its O in the place of that OMe", "reacting_bonds": {"where_the_path's_search_began": "at an O atom bonded to one C and one Si", "bonds_to_form": ["Mo137–O117", "O138–Si81"], "bonds_to_break": ["O117–Si81"]}, "outcome": "One saddle was found on the path.", "doubts": ["Some of these results are doubtful; see the notes after them."], "values": [{"quantity": "barrier, from the bound molecule to the highest saddle", "eV": {"r²SCAN+rVV10": 1.25, "HSE06-D3(BJ)": 1.4, "optB88-vdW": 1.24, "rev-vdW-DF2": 1.21, "ωB97M-V": 1.5, "r²SCAN+rVV10 in VASP": 1.26}, "agreement": "The slab's 5 methods with dispersion span 0.29 eV, or 23% of r²SCAN+rVV10's value."}, {"quantity": "energy of the highest saddle, from the reactants apart", "eV": {"r²SCAN+rVV10": 0.52, "HSE06-D3(BJ)": 0.64, "optB88-vdW": 0.46, "rev-vdW-DF2": 0.7, "ωB97M-V": 0.69, "r²SCAN+rVV10 in VASP": 0.52}, "agreement": "The slab's 5 methods with dispersion agree on the sign, and span 0.24 eV, or 46% of r²SCAN+rVV10's value."}, {"quantity": "reaction energy with all the products on the surface, from the reactants apart", "eV": {"r²SCAN+rVV10": -0.52, "HSE06-D3(BJ)": -0.42, "optB88-vdW": -0.6, "rev-vdW-DF2": -0.38, "ωB97M-V": -0.16, "r²SCAN+rVV10 in VASP": -0.53}, "agreement": "The slab's 5 methods with dispersion agree on the sign, and span 0.44 eV, or 85% of r²SCAN+rVV10's value."}], "states": [{"state": "the saddle", "is": "a saddle", "energy_eV": 0.52, "lengths_Å": {"Mo137–O117": 2.16, "O138–Si81": 2.1, "O117–Si81": 1.79}, "angles_deg": {"Si81–O117–Mo137": 106, "O117–Si81–O138": 70}, "imaginary_wavenumber_per_cm": 100, "bonded_neighbours_Å": {"Si81": "O57 1.61, O85 1.63, O78 1.64, O117 1.79, O138 2.10", "O117": "C121 1.44, Si81 1.79, Mo137 2.16", "O138": "Mo137 1.72, Si81 2.10"}, "bader_charges_e": {"Si81": 3.34, "O117": -1.29, "Mo137": 2.45, "O138": -0.87, "sum over the atoms from the gas": -0.22}, "gap_eV": {"r²SCAN+rVV10": 1.3, "HSE06-D3(BJ)": 2.33}, "dipole_e_Å": 0.29}, {"state": "the path's end", "is": "a minimum", "energy_eV": -0.52, "lengths_Å": {"Mo137–O117": 1.83, "O138–Si81": 1.64, "O117–Si81": 4.06}, "bonded_neighbours_Å": {"Si81": "O78 1.60, O57 1.61, O85 1.61, O138 1.64", "O117": "C121 1.40, Mo137 1.83", "O138": "Si81 1.64, Mo137 1.84"}, "bader_charges_e": {"Si81": 3.36, "O117": -0.98, "Mo137": 2.54, "O138": -1.27, "sum over the atoms from the gas": -0.6}, "gap_eV": {"r²SCAN+rVV10": 1.8, "HSE06-D3(BJ)": 2.79}, "dipole_e_Å": 0.12}], "notes_on_the_results": {"doubts": ["Its top has no imaginary vibration among the atoms that were moved, so it's very flat, or needs more of the face to move."]}}, {"sort": "addition of its Mo=O across a bond of the face's Si", "equation": "MoOCl₄ → MoOCl₄*, with its Mo=O added across a bond of the face's Si, which opens", "reacting_bonds": {"where_the_path's_search_began": "with the molecule's Mo brought to an O atom bonded to two Si, and its O to a Si atom bonded to four O, across the bond between those", "bonds_to_form": ["Mo137–O85", "O138–Si61"], "bonds_to_break": ["O85–Si61"]}, "outcome": "One saddle was found on the path.", "values": [{"quantity": "barrier, from the bound molecule to the highest saddle", "eV": {"HSE06-D3(BJ)": 3.24, "optB88-vdW": 2.92, "rev-vdW-DF2": 2.93, "ωB97M-V": 3.35, "r²SCAN+rVV10 in VASP": 3.03}}, {"quantity": "energy of the highest saddle, from the reactants apart", "eV": {"HSE06-D3(BJ)": 2.49, "optB88-vdW": 2.14, "rev-vdW-DF2": 2.42, "ωB97M-V": 2.54}}, {"quantity": "reaction energy with all the products on the surface, from the reactants apart", "eV": {"r²SCAN+rVV10": 0.84, "HSE06-D3(BJ)": 1.02, "optB88-vdW": 0.81, "rev-vdW-DF2": 1.12, "ωB97M-V": 1.16, "r²SCAN+rVV10 in VASP": 0.83}, "agreement": "The slab's 5 methods with dispersion agree on the sign, and span 0.35 eV, or 42% of r²SCAN+rVV10's value."}], "notes": ["HSE06-D3(BJ)'s values are less sure, since the program warned of the saddle (dispersion reference change)."], "states": [{"state": "the saddle", "is": "a saddle", "lengths_Å": {"Mo137–O85": 2.04, "O138–Si61": 1.79, "O85–Si61": 2.37}, "angles_deg": {"Si61–O85–Mo137": 93, "O85–Si61–O138": 64}, "imaginary_wavenumber_per_cm": 190, "bonded_neighbours_Å": {"Si61": "O65 1.61, O72 1.62, O45 1.65, O138 1.79", "O85": "Si81 1.64, Mo137 2.04", "Mo137": "O138 1.77, O85 2.04, Cl141 2.27, Cl139 2.30, Cl142 2.31, Cl140 2.32", "O138": "Mo137 1.77, Si61 1.79"}, "bader_charges_e": {"Si61": 3.31, "O85": -1.42, "Mo137": 2.49, "O138": -1.05, "sum over the atoms from the gas": -0.32}, "gap_eV": {"r²SCAN+rVV10": 1.42, "HSE06-D3(BJ)": 2.36}, "dipole_e_Å": 0.53}, {"state": "the path's end", "is": "a minimum", "energy_eV": 0.84, "lengths_Å": {"Mo137–O85": 1.84, "O138–Si61": 1.64, "O85–Si61": 3.98}, "bonded_neighbours_Å": {"Si61": "O65 1.60, O72 1.61, O45 1.62, O138 1.64", "O85": "Si81 1.64, Mo137 1.84", "Mo137": "O85 1.84, O138 1.86, Cl141 2.30, Cl142 2.31, Cl139 2.31, Cl140 2.32", "O138": "Si61 1.64, Mo137 1.86"}, "bader_charges_e": {"Si61": 3.35, "O85": -1.26, "Mo137": 2.58, "O138": -1.28, "sum over the atoms from the gas": -0.49}, "gap_eV": {"r²SCAN+rVV10": 1.68, "HSE06-D3(BJ)": 2.66}, "dipole_e_Å": 0.32}]}], "other_sorts_that_were_searched": [{"sort": "scission of its Mo–Cl bond", "equation": "MoOCl₄ → MoOCl₃* + Cl*", "outcome": "The potential ranked it behind those above, so DFT didn't follow it."}, {"sort": "a reaction in which the face's O–C bond parts", "equation": "MoOCl₄ → MoOCl₄(CH₃)*, with what it took from the face in brackets", "outcome": "A proposed pose had this reaction, but DFT found no way to it from the gas."}], "rates": {"about": "Rates are by transition-state theory, from each named method's energies on r²SCAN+rVV10's structures, with a value for each temperature. The spread is the range of the methods' logarithms. rev-vdW-DF2 and optB88-vdW are close kin, so their agreement shows little. Gases are ideal, with their translation, rigid rotation, symmetry number and spin. Calculated vibrations are r²SCAN+rVV10's harmonic ones, of the whole molecule and of the surface's light atoms that it engages. A small imaginary one counts as real, and any under 50 cm⁻¹ is raised to that. Estimated vibrations come from a rule of ours, which turns a gas's rigid motions into soft vibrations and is fitted to calculated ones, so their prefactors are only typical ones. On 919 calculated states, most of them outside that fit, it misses the free energy's thermal part by 12% on average (about 13-fold in a rate at 280 °C), and by far more with bulky ligands, so it's shifted to match a like calculated state where there is one. Every site is taken to cover 0.2 nm², to match the calculated one, to ignore its neighbours and to trap each molecule that strikes it while it's empty. Desorption follows from that by detailed balance. “At once” marks a constant over kT/h, about 10¹³ s⁻¹, where this theory fails and no spread is given. A reaction's rate is how fast an unreacted site is converted for good, if that were its only reaction. A product can fall back until its by-product leaves, or until a further step uses it up, which is assumed to take a second. Only the time that a site spends unreacted is counted, so a rate can exceed that step's. The rate includes the wait for a molecule, so it can't exceed the collisions, and methods that all reach that limit may still differ on the barrier. Tunnelling, other conformers and a weakly bound molecule's free gliding are left out, so the spread isn't the whole error. These are single steps on an ideal face, and not rates of growth.", "celsius": [150, 250, 350, 450], "gas_pressure_Pa": 10, "log10_collisions_with_a_site_per_second": [4.2, 4.2, 4.1, 4.1], "the_whole_molecule": {"vibrations": "calculated", "entropy_of_adsorption_J_per_mol_K_at_250_C_and_1_bar": -180, "desorption": {"log10_prefactor_per_second_at_250_C": 17.3, "arrhenius_activation_energy_eV_at_250_C": {"r²SCAN+rVV10": 0.62, "optB88-vdW": 0.67, "HSE06-D3(BJ)": 0.64, "ωB97M-V": 0.7}, "log10_rate_constant_per_second": {"r²SCAN+rVV10": [10.0, 11.4, 12.3, 13.0], "rev-vdW-DF2": [12.6, "at once", "at once", "at once"], "optB88-vdW": [9.4, 10.9, 11.9, 12.6], "HSE06-D3(BJ)": [9.7, 11.2, 12.2, 12.8], "ωB97M-V": [9.0, 10.6, 11.7, 12.4], "spread": [3.6, null, null, null]}}, "log10_share_of_sites_taken_if_it_did_not_react": {"r²SCAN+rVV10": [-5.8, -7.2, -8.2, -8.9], "rev-vdW-DF2": [-8.4, -9.4, -10.0, -10.5], "optB88-vdW": [-5.2, -6.8, -7.8, -8.6], "HSE06-D3(BJ)": [-5.5, -7.0, -8.0, -8.7], "ωB97M-V": [-4.8, -6.5, -7.6, -8.3], "spread": [3.6, 2.9, 2.4, 2.2]}}, "reactions": [{"equation": "OMe* + MoOCl₄ → Cl* + MoOCl₃(OMe)", "vibrations": "calculated", "over_its_transition_state_from_the_bound_molecule": {"log10_prefactor_per_second_at_250_C": 11.8, "arrhenius_activation_energy_eV_at_250_C": {"r²SCAN+rVV10": 1.35, "rev-vdW-DF2": 1.24, "optB88-vdW": 1.32, "HSE06-D3(BJ)": 1.39, "ωB97M-V": 1.47}, "log10_rate_constant_per_second": {"r²SCAN+rVV10": [-4.3, -1.2, 0.9, 2.4], "rev-vdW-DF2": [-3.0, -0.1, 1.8, 3.2], "optB88-vdW": [-3.9, -0.9, 1.2, 2.6], "HSE06-D3(BJ)": [-4.7, -1.5, 0.6, 2.2], "ωB97M-V": [-5.7, -2.4, -0.1, 1.6], "spread": [2.7, 2.3, 1.9, 1.6]}}, "log10_reverse_rate_constant_per_second": {"r²SCAN+rVV10": [-0.4, 1.9, 3.5, 4.6], "rev-vdW-DF2": [-0.6, 1.7, 3.3, 4.4], "optB88-vdW": [-0.1, 2.1, 3.7, 4.7], "HSE06-D3(BJ)": [-1.3, 1.2, 2.8, 4.0], "ωB97M-V": [-1.4, 1.1, 2.8, 4.0], "spread": [1.3, 1.0, 0.9, 0.7]}, "desorption_of_its_by_product": "at once", "log10_chance_that_a_colliding_molecule_reacts_before_it_leaves": {"r²SCAN+rVV10": [-14.3, -12.6, -11.4, -10.6], "rev-vdW-DF2": [-15.6, -13.7, -11.4], "optB88-vdW": [-13.2, -11.8, -10.8, -10.0], "HSE06-D3(BJ)": [-14.4, -12.7, -11.5, -10.7], "ωB97M-V": [-14.7, -13.0, -11.8, -10.9]}, "log10_rate_per_site_per_second_if_it_were_the_only_reaction": {"r²SCAN+rVV10": [-10.0, -8.4, -7.3, -6.5], "rev-vdW-DF2": [-11.4, -9.5, -8.2, -7.3], "optB88-vdW": [-9.0, -7.6, -6.6, -5.9], "HSE06-D3(BJ)": [-10.2, -8.6, -7.4, -6.6], "ωB97M-V": [-10.5, -8.8, -7.6, -6.8], "spread": [2.4, 1.9, 1.6, 1.4]}}, {"equation": "OMe* + MoOCl₄ → MoOCl₄(OMe)*, bound by one of its O in the place of that OMe", "note": "By r²SCAN+rVV10 at 250 °C its product mostly falls back, so its rate rests on the assumed further step, and would be higher if that is quicker.", "vibrations": "calculated and estimated", "over_its_transition_state_from_the_bound_molecule": {"log10_prefactor_per_second_at_250_C": 11.8, "arrhenius_activation_energy_eV_at_250_C": {"r²SCAN+rVV10": 1.24, "rev-vdW-DF2": 1.19, "optB88-vdW": 1.22, "HSE06-D3(BJ)": 1.38, "ωB97M-V": 1.49}, "log10_rate_constant_per_second": {"r²SCAN+rVV10": [-2.9, -0.1, 1.8, 3.2], "rev-vdW-DF2": [-2.3, 0.4, 2.2, 3.5], "optB88-vdW": [-2.7, 0.1, 2.0, 3.3], "HSE06-D3(BJ)": [-4.6, -1.5, 0.7, 2.2], "ωB97M-V": [-5.9, -2.5, -0.2, 1.5], "spread": [3.6, 2.9, 2.4, 2.0]}}, "log10_reverse_rate_constant_per_second": {"r²SCAN+rVV10": [0.1, 2.6, 4.3, 5.5], "rev-vdW-DF2": [-0.3, 2.2, 4.0, 5.3], "optB88-vdW": [0.0, 2.5, 4.2, 5.4], "HSE06-D3(BJ)": [-0.1, 2.4, 4.2, 5.4], "ωB97M-V": [2.4, 4.4, 5.8, 6.9], "spread": [2.7, 2.2, 1.8, 1.6]}, "log10_rate_of_first_reaching_its_product_per_site_per_second": {"r²SCAN+rVV10": [-8.6, -7.3, -6.4, -5.7], "rev-vdW-DF2": [-10.8, -9.0, -7.8, -6.9], "optB88-vdW": [-7.9, -6.7, -5.9, -5.2], "HSE06-D3(BJ)": [-10.1, -8.5, -7.4, -6.5], "ωB97M-V": [-10.7, -9.0, -7.8, -6.9], "spread": [2.9, 2.3, 1.9, 1.7]}, "log10_rate_per_site_per_second_if_it_were_the_only_reaction": {"r²SCAN+rVV10": [-9.0, -9.9, -10.7, -11.2], "rev-vdW-DF2": [-10.9, -11.3, -11.8, -12.2], "optB88-vdW": [-8.2, -9.2, -10.0, -10.6], "HSE06-D3(BJ)": [-10.4, -10.9, -11.5, -11.9], "ωB97M-V": [-13.1, -13.4, -13.6, -13.7], "spread": [4.9, 4.2, 3.6, 3.1]}}, {"equation": "MoOCl₄ → MoOCl₄*, with its Mo=O added across a bond of the face's Si, which opens", "note": "By r²SCAN+rVV10 at 350 °C its product mostly falls back, so its rate rests on the assumed further step, and would be higher if that is quicker.", "vibrations": "calculated and estimated", "over_its_transition_state_from_the_bound_molecule": {"log10_prefactor_per_second_at_250_C": 11.8, "log10_rate_constant_per_second": {"rev-vdW-DF2": [-22.8, -16.2, -11.7, -8.5], "optB88-vdW": [-22.7, -16.1, -11.7, -8.4], "HSE06-D3(BJ)": [-26.6, -19.3, -14.3, -10.7], "ωB97M-V": [-27.9, -20.3, -15.1, -11.4]}}, "log10_rate_per_site_per_second_if_it_were_the_only_reaction": {"rev-vdW-DF2": [-31.3, -26.0, -24.0, -22.7], "optB88-vdW": [-27.9, -23.1, -21.4, -20.5], "HSE06-D3(BJ)": [-32.1, -26.3, -23.2, -21.9], "ωB97M-V": [-32.7, -26.9, -22.9]}}]}, "notes_on_the_results": {"doubts": ["D3's coefficients for Mo switch near these structures, by a step of about 0.10 eV for each such atom, so HSE06-D3(BJ)'s values are less sure."]}, "run_times": ["relaxations with a learned potential, and not DFT, 2 runs (142 atoms): 2 to 33 s each on one shared H100.", "anneals by molecular dynamics, and relaxations with a learned potential, and not DFT, 5 runs (132 to 142 atoms): 41 to 69 s each on one shared H100.", "search for poses with the learned potential PET-MAD-S 1.6.0 and D3 (142 atoms): 2,170 s on 16 vCPUs (AMD EPYC).", "r²SCAN+rVV10 relaxation in our DFT code, with the learned potential PET-MAD choosing the steps, 15 runs (132 to 142 atoms): 100 to 261 s each on 16 vCPUs (AMD EPYC, Intel Xeon).", "r²SCAN+rVV10 single point in our DFT code, with a search for lower electronic states, 18 runs (132 to 142 atoms): 67 to 426 s each on 16 vCPUs (AMD EPYC, Intel Xeon).", "r²SCAN+rVV10 relaxation of a molecule in our DFT code, with the learned potential PET-MAD choosing the steps, 2 runs (6 to 10 atoms): 19 to 56 s each on 8 vCPUs (AMD EPYC).", "r²SCAN+rVV10 single point of a molecule in our DFT code, with a search for lower electronic states, 2 runs (6 to 10 atoms): 23 to 70 s each on 8 vCPUs (AMD EPYC).", "search for the step's paths with the learned potential PET-MAD and D3(BJ), 4 runs (142 atoms): 3,665 to 5,952 s each on 16 vCPUs (AMD EPYC, Intel Xeon).", "first guesses at the step's saddles with the learned potential PET-MAD and D3(BJ), 4 runs (142 atoms): 527 to 858 s each on 16 vCPUs (AMD EPYC, Intel Xeon).", "searches for saddles and their ends with a learned potential, and not DFT, 12 runs (142 atoms): 18 to 257 s each on one shared H100.", "checks of the proposed structures with the learned potential PET-MAD and D3(BJ), 4 runs (142 atoms): 184 to 476 s each on 8 vCPUs (AMD EPYC, Intel Xeon).", "r²SCAN+rVV10 search for saddles and their ends in our DFT code, with the learned potential PET-MAD choosing the steps, 4 runs (142 atoms): 1,699 to 4,662 s each on 32 vCPUs (AMD EPYC, Intel Xeon).", "rev-vdW-DF2 single point of a molecule in our DFT code, with a search for lower electronic states, 2 runs (6 to 10 atoms): 49 to 56 s each on 8 vCPUs (AMD EPYC, Intel Xeon).", "optB88-vdW single point of a molecule in our DFT code, with a search for lower electronic states, 2 runs (6 to 10 atoms): 19 to 47 s each on 8 vCPUs (AMD EPYC).", "HSE06-D3(BJ) single point of a molecule in our DFT code, with a search for lower electronic states (6 atoms): 29 s on 8 vCPUs (AMD EPYC).", "ωB97M-V single point of a molecule in our DFT code, with a search for lower electronic states (6 atoms): 63 s on 8 vCPUs (AMD EPYC).", "rev-vdW-DF2 single point in our DFT code, with a search for lower electronic states, 3 runs (136 to 142 atoms): 88 to 143 s each on 16 vCPUs (Intel Xeon).", "optB88-vdW single point in our DFT code, with a search for lower electronic states, 3 runs (136 to 142 atoms): 70 to 143 s each on 16 vCPUs (Intel Xeon).", "HSE06-D3(BJ) single point in our DFT code, with a search for lower electronic states, 3 runs (136 to 142 atoms): 189 to 624 s each on 16 vCPUs (AMD EPYC, Intel Xeon).", "ωB97M-V single point in our DFT code, with a search for lower electronic states, 3 runs (136 to 142 atoms): 488 to 1,314 s each on 16 vCPUs (AMD EPYC, Intel Xeon).", "rev-vdW-DF2 single points on 3 structures in our DFT code, with a search for lower electronic states, 2 runs (142 atoms): 256 to 392 s each on 16 vCPUs (AMD EPYC, Intel Xeon).", "optB88-vdW single points on 3 structures in our DFT code, with a search for lower electronic states, 2 runs (142 atoms): 143 to 354 s each on 16 vCPUs (AMD EPYC, Intel Xeon).", "HSE06-D3(BJ) single points on 3 structures in our DFT code, with a search for lower electronic states, 2 runs (142 atoms): 772 to 951 s each on 16 vCPUs (AMD EPYC).", "ωB97M-V single points on 3 structures in our DFT code, with a search for lower electronic states, 2 runs (142 atoms): 3,108 to 4,451 s each on 16 vCPUs (AMD EPYC, Intel Xeon).", "HSE06-D3(BJ) single point of a molecule in our DFT code, with a search for lower electronic states (10 atoms): 71 s on 16 vCPUs (Intel Xeon).", "ωB97M-V single point of a molecule in our DFT code, with a search for lower electronic states (10 atoms): 67 s on 16 vCPUs (AMD EPYC).", "rev-vdW-DF2 single points on 4 structures in our DFT code, with a search for lower electronic states (142 atoms): 911 s on 16 vCPUs (Intel Xeon).", "optB88-vdW single points on 4 structures in our DFT code, with a search for lower electronic states (142 atoms): 523 s on 16 vCPUs (Intel Xeon).", "HSE06-D3(BJ) single points on 4 structures in our DFT code, with a search for lower electronic states (142 atoms): 1,860 s on 16 vCPUs (Intel Xeon).", "ωB97M-V single points on 4 structures in our DFT code, with a search for lower electronic states (142 atoms): 2,856 s on 16 vCPUs (AMD EPYC).", "r²SCAN+rVV10 force constants by finite differences in our DFT code, 8 runs (132 to 142 atoms): 423 to 1,919 s each on 16 vCPUs (AMD EPYC, Intel Xeon).", "r²SCAN+rVV10 force constants by finite differences in our DFT code, 2 runs (6 to 10 atoms): 155 to 415 s each on 8 vCPUs (AMD EPYC)."]}